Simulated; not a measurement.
{"material": "amorphous B₀.₆Si₀.₄N₁.₁₃ on 3C-SiC", "family": "amorphous insulators on silicon, germanium and other cubic channels", "design": {"channel": "3C-SiC", "host": "B", "guest": "Si", "share": 0.4, "nitrogen": 1}, "what": "one periodic stack of amorphous B₀.₆Si₀.₄N₁.₁₃ and 3C-SiC(001), with two interfaces", "formula": "B35C60N79Si93", "method": "A stack is periodic, with two abrupt interfaces on 3C-SiC(001), and has no native oxide, interlayer, hydrogen or fixed charge. Both of the channel's faces end in Si. The insulator has just enough extra anions to take the electrons of the faces' cut bonds. The insulator was melted and quenched between the faces by the learned potential PET-MAD, with every mass set to 25 u, under restraints that keep the channel whole, its back bonds free of anions, the anions apart and the film unpolarised. Then r²SCAN relaxed it for up to about eight steps at one k-point, with the channel's inner planes held, and lined up the two sides by the potentials at their atoms. The insulator's edges are medians over 4 cells of the glass alone, which PET-MAD quenched and r²SCAN relaxed. They are from PBE0 with 1/ε∞ of exact exchange, in one snapshot of PET-MAD's zero-point and 300 K vibrations. The channel's edges are HSE06's at r²SCAN's lattice, with the valence edge raised as spin–orbit coupling raises r²SCAN's. The code is our DFT code, but for the channel's lattice and spin–orbit shift and the glass's ε∞, which are VASP's.", "check_against_measurements": {"summary": "This method failed its check, against internal photoemission from one group on 12 channels and photoemission from seven groups on silicon. Between channels, a change in the insulator's conduction edge over the channel's valence edge was 0.68 eV off (root mean square), where 0.5 was allowed and predicting no change gives 0.70. A change of insulator was 0.69 eV off for electrons, against 0.64, and 0.87 for holes, against 0.92. Without silica, both were about twice as far off as predicting no change. Against internal photoemission, the conduction edges of insulators other than silica lay 0.5 eV too low on silicon, on average, and 0.5 eV too high on germanium. Barriers for holes were 0.7 eV too high on average, and Al₂O₃'s and HfO₂'s on silicon 0.9 to 2.3 eV too high. Nine of the alloy channels weren't compared, SiGe among them. The channel's gap, which the barrier for electrons subtracts, is unchecked, as are the density, the permittivity and the bonds.", "properties": {}}, "caveats": ["The potential feels no long-range field, and it sets where the ions near the interface end up, and so the interface's dipole. Melting eight pairs again in r²SCAN moved their mean barriers by up to 0.7 eV, and the standard errors leave that out.", "A stack has a gap if r²SCAN gives it over 0.3 eV at its one k-point. The others are averaged in, and the mean is unsound if they are the majority.", "By our own rule, a cell is partly crystallised if its cations' strongest Bragg peak is over half a perfect crystal's. Glassy ones have 0.15 to 0.4 of it, and some lie between.", "The hybrid's gaps of these glasses can miss those of real films by about 2 eV either way. Silica's is 9.9 eV against a measured 8.9 (Afanas'ev and Stesmans, 2000)."], "this_stack": {"electron_barrier_ev": 2.117, "hole_barrier_ev": 0.551, "r2scan_gap_at_one_k_point_ev": 1.731}, "mean_of_all_stacks": {"electron_barrier_ev": 2.772, "hole_barrier_ev": -0.095, "percent_with_a_gap": 60.0}, "partly_crystallised": false, "strongest_bragg_peak_of_the_cations": 0.145, "mean_atom_of_the_channel_faces": {"bonds_to_insulator_anions": 2.0, "bonds_to_insulator_cations": 0.0, "bonds_along_the_face": 0.0, "share_with_under_four_bonds": 0.0}, "largest_force_left_ev_angstrom": 0.102, "quench_ps": 13.8, "structure_from_learned_potential": {"lattice_angstrom": [[8.708, 4.354, 0.0], [-4.354, 8.708, 0.0], [0.0, 0.0, 29.795]], "sites_fractional": [["Si", 0.994, 0.006, 0.4433], ["Si", 0.2985, 0.103, 0.4397], ["Si", 0.2024, 0.4077, 0.4393], ["Si", 0.517, 0.4963, 0.4391], ["Si", 0.4053, 0.7988, 0.4386], ["Si", 0.7063, 0.9015, 0.4426], ["Si", 0.6006, 0.1975, 0.4382], ["Si", 0.9044, 0.3031, 0.4356], ["Si", 0.8174, 0.6013, 0.4432], ["Si", 0.1038, 0.7035, 0.4374], ["C", 0.252, 0.2543, 0.4037], ["C", 0.3485, 0.9508, 0.4029], ["C", 0.4602, 0.6489, 0.4039], ["C", 0.5503, 0.3474, 0.4019], ["C", 0.6549, 0.0479, 0.4031], ["C", 0.7556, 0.7498, 0.4063], ["C", 0.8555, 0.4556, 0.4012], ["C", 0.9498, 0.1492, 0.4025], ["C", 0.0483, 0.8568, 0.404], ["C", 0.156, 0.5543, 0.4014], ["Si", 0.101, 0.2002, 0.3659], ["Si", 0.199, 0.9014, 0.366], ["Si", 0.3057, 0.6012, 0.3655], ["Si", 0.4003, 0.3006, 0.3653], ["Si", 0.5012, 0.0002, 0.3661], ["Si", 0.6065, 0.7009, 0.3665], ["Si", 0.7028, 0.4015, 0.3655], ["Si", 0.8006, 0.0996, 0.3654], ["Si", 0.9012, 0.8016, 0.3666], ["Si", 0.0041, 0.5018, 0.3649], ["C", 0.15, 0.05, 0.3288], ["C", 0.45, 0.15, 0.3288], ["C", 0.35, 0.45, 0.3288], ["C", 0.65, 0.55, 0.3288], ["C", 0.55, 0.85, 0.3288], ["C", 0.85, 0.95, 0.3288], ["C", 0.75, 0.25, 0.3288], ["C", 0.05, 0.35, 0.3288], ["C", 0.95, 0.65, 0.3288], ["C", 0.25, 0.75, 0.3288], ["Si", 0.0, 0.0, 0.2923], ["Si", 0.3, 0.1, 0.2923], ["Si", 0.2, 0.4, 0.2923], ["Si", 0.5, 0.5, 0.2923], ["Si", 0.4, 0.8, 0.2923], ["Si", 0.7, 0.9, 0.2923], ["Si", 0.6, 0.2, 0.2923], ["Si", 0.9, 0.3, 0.2923], ["Si", 0.8, 0.6, 0.2923], ["Si", 0.1, 0.7, 0.2923], ["C", 0.25, 0.25, 0.2557], ["C", 0.35, 0.95, 0.2557], ["C", 0.45, 0.65, 0.2557], ["C", 0.55, 0.35, 0.2557], ["C", 0.65, 0.05, 0.2557], ["C", 0.75, 0.75, 0.2557], ["C", 0.85, 0.45, 0.2557], ["C", 0.95, 0.15, 0.2557], ["C", 0.05, 0.85, 0.2557], ["C", 0.15, 0.55, 0.2557], ["Si", 0.1, 0.2, 0.2192], ["Si", 0.2, 0.9, 0.2192], ["Si", 0.3, 0.6, 0.2192], ["Si", 0.4, 0.3, 0.2192], ["Si", 0.5, 1.0, 0.2192], ["Si", 0.6, 0.7, 0.2192], ["Si", 0.7, 0.4, 0.2192], ["Si", 0.8, 0.1, 0.2192], ["Si", 0.9, 0.8, 0.2192], ["Si", 1.0, 0.5, 0.2192], ["C", 0.15, 0.05, 0.1827], ["C", 0.45, 0.15, 0.1827], ["C", 0.35, 0.45, 0.1827], ["C", 0.65, 0.55, 0.1827], ["C", 0.55, 0.85, 0.1827], ["C", 0.85, 0.95, 0.1827], ["C", 0.75, 0.25, 0.1827], ["C", 0.05, 0.35, 0.1827], ["C", 0.95, 0.65, 0.1827], ["C", 0.25, 0.75, 0.1827], ["Si", 0.0, 0.0, 0.1461], ["Si", 0.3, 0.1, 0.1461], ["Si", 0.2, 0.4, 0.1461], ["Si", 0.5, 0.5, 0.1461], ["Si", 0.4, 0.8, 0.1461], ["Si", 0.7, 0.9, 0.1461], ["Si", 0.6, 0.2, 0.1461], ["Si", 0.9, 0.3, 0.1461], ["Si", 0.8, 0.6, 0.1461], ["Si", 0.1, 0.7, 0.1461], ["C", 0.25, 0.25, 0.1096], ["C", 0.35, 0.95, 0.1096], ["C", 0.45, 0.65, 0.1096], ["C", 0.55, 0.35, 0.1096], ["C", 0.65, 0.05, 0.1096], ["C", 0.75, 0.75, 0.1096], ["C", 0.85, 0.45, 0.1096], ["C", 0.95, 0.15, 0.1096], ["C", 0.05, 0.85, 0.1096], ["C", 0.15, 0.55, 0.1096], ["Si", 0.0981, 0.1986, 0.0724], ["Si", 0.199, 0.8994, 0.0723], ["Si", 0.2984, 0.6024, 0.0737], ["Si", 0.3992, 0.299, 0.0745], ["Si", 0.4999, 0.9976, 0.0741], ["Si", 0.5996, 0.7004, 0.0744], ["Si", 0.7004, 0.4015, 0.0746], ["Si", 0.801, 0.0973, 0.0741], ["Si", 0.9008, 0.7967, 0.0729], ["Si", 0.9986, 0.4984, 0.0718], ["C", 0.1473, 0.0512, 0.0351], ["C", 0.4489, 0.1489, 0.0383], ["C", 0.3467, 0.4487, 0.0383], ["C", 0.6501, 0.5512, 0.0377], ["C", 0.5468, 0.8461, 0.0372], ["C", 0.8496, 0.9468, 0.0385], ["C", 0.7483, 0.2517, 0.0398], ["C", 0.0446, 0.3447, 0.0334], ["C", 0.9489, 0.6459, 0.0345], ["C", 0.2498, 0.7483, 0.0354], ["Si", 0.9967, 0.9902, 0.9983], ["Si", 0.3012, 0.0962, 0.0018], ["Si", 0.1991, 0.3995, 0.0007], ["Si", 0.4964, 0.5036, 0.0056], ["Si", 0.4001, 0.7951, 0.9995], ["Si", 0.6977, 0.8971, 0.0038], ["Si", 0.6023, 0.1967, 0.0058], ["Si", 0.8866, 0.2924, 0.9989], ["Si", 0.7961, 0.602, 0.9987], ["Si", 0.0975, 0.7067, 0.997], ["B", 0.7781, 0.8086, 0.9242], ["B", 0.1836, 0.2606, 0.5656], ["N", 0.2391, 0.879, 0.8883], ["Si", 0.9019, 0.2753, 0.6591], ["N", 0.4425, 0.6353, 0.7263], ["Si", 0.3813, 0.9637, 0.9139], ["B", 0.1524, 0.2832, 0.804], ["B", 0.6826, 0.4282, 0.9445], ["N", 0.6749, 0.1631, 0.6094], ["B", 0.1255, 0.5214, 0.9225], ["B", 0.6658, 0.9503, 0.88], ["N", 0.6921, 0.2635, 0.7739], ["B", 0.5389, 0.6515, 0.6877], ["B", 0.5804, 0.1069, 0.5824], ["N", 0.4994, 0.3795, 0.6191], ["N", 0.3433, 0.5295, 0.8061], ["N", 0.3917, 0.6865, 0.8799], ["N", 0.8483, 0.9576, 0.477], ["N", 0.905, 0.8551, 0.6968], ["Si", 0.7902, 0.5612, 0.7918], ["N", 0.7517, 0.3957, 0.665], ["N", 0.7468, 0.263, 0.4665], ["Si", 0.1004, 0.5055, 0.6916], ["B", 0.8331, 0.9593, 0.528], ["B", 0.3319, 0.6182, 0.6354], ["N", 0.0467, 0.3701, 0.4661], ["N", 0.259, 0.5642, 0.6719], ["N", 0.7891, 0.8321, 0.5512], ["B", 0.2079, 0.5068, 0.7862], ["N", 0.4165, 0.1378, 0.9017], ["Si", 0.1475, 0.199, 0.7108], ["B", 0.8075, 0.3165, 0.7476], ["N", 0.4832, 0.6424, 0.6412], ["Si", 0.9937, 0.9709, 0.6614], ["Si", 0.0281, 0.4993, 0.8558], ["N", 0.3472, 0.1827, 0.6404], ["N", 0.7498, 0.7564, 0.9693], ["N", 0.0873, 0.522, 0.5384], ["N", 0.8479, 0.4619, 0.7479], ["B", 0.0731, 0.2541, 0.8997], ["N", 0.6559, 0.0564, 0.976], ["B", 0.9662, 0.7473, 0.6675], ["N", 0.7319, 0.5739, 0.5831], ["N", 0.4437, 0.0542, 0.8008], ["N", 0.375, 0.4295, 0.902], ["N", 0.1318, 0.6219, 0.8859], ["B", 0.7613, 0.5879, 0.88], ["B", 0.3057, 0.5896, 0.7158], ["Si", 0.4736, 0.9857, 0.5033], ["N", 0.3616, 0.4546, 0.4713], ["Si", 0.6235, 0.291, 0.6476], ["N", 0.4906, 0.0421, 0.5584], ["B", 0.7623, 0.7082, 0.5643], ["N", 0.5341, 0.3132, 0.8384], ["Si", 0.4002, 0.2861, 0.9336], ["N", 0.3599, 0.9505, 0.9707], ["B", 0.3242, 0.0087, 0.5628], ["N", 0.3277, 0.9124, 0.5237], ["N", 0.0471, 0.8502, 0.9697], ["Si", 0.6865, 0.1369, 0.73], ["N", 0.5241, 0.8971, 0.8872], ["N", 0.5518, 0.8601, 0.4715], ["N", 0.1454, 0.053, 0.6773], ["Si", 0.1629, 0.8004, 0.5928], ["N", 0.5639, 0.1906, 0.6913], ["Si", 0.5802, 0.9342, 0.7937], ["N", 0.8459, 0.2065, 0.7165], ["N", 0.1505, 0.5459, 0.9693], ["N", 0.9588, 0.6007, 0.6769], ["N", 0.1864, 0.5511, 0.7425], ["B", 0.1926, 0.5147, 0.5747], ["N", 0.2723, 0.2543, 0.9719], ["N", 0.687, 0.6712, 0.7007], ["N", 0.0379, 0.8206, 0.633], ["B", 0.8227, 0.4446, 0.5735], ["N", 0.9079, 0.1341, 0.969], ["Si", 0.8019, 0.5342, 0.6951], ["N", 0.969, 0.6557, 0.4745], ["Si", 0.4441, 0.165, 0.8455], ["N", 0.7058, 0.9589, 0.8341], ["B", 0.7845, 0.0619, 0.9503], ["N", 0.8523, 0.0894, 0.5538], ["B", 0.4034, 0.503, 0.5126], ["B", 0.418, 0.1882, 0.6848], ["B", 0.4773, 0.7875, 0.8566], ["B", 0.2452, 0.7281, 0.8834], ["N", 0.8135, 0.4374, 0.9689], ["B", 0.9082, 0.246, 0.5538], ["B", 0.3636, 0.3147, 0.6148], ["N", 0.2918, 0.2574, 0.8258], ["Si", 0.8406, 0.8334, 0.8331], ["Si", 0.7674, 0.8125, 0.7295], ["N", 0.9036, 0.102, 0.6386], ["N", 0.2522, 0.7508, 0.4667], ["Si", 0.4714, 0.578, 0.9153], ["N", 0.8479, 0.3914, 0.5271], ["N", 0.9971, 0.8856, 0.8404], ["N", 0.6193, 0.5116, 0.7961], ["N", 0.4517, 0.6378, 0.9699], ["B", 0.2482, 0.0579, 0.6398], ["N", 0.5062, 0.7769, 0.8093], ["N", 0.3272, 0.2067, 0.7219], ["B", 0.0466, 0.6529, 0.5185], ["N", 0.8059, 0.7379, 0.7836], ["Si", 0.3829, 0.4068, 0.8439], ["N", 0.104, 0.4232, 0.8108], ["N", 0.0625, 0.3336, 0.6846], ["N", 0.1091, 0.7828, 0.5367], ["N", 0.7779, 0.9579, 0.9151], ["B", 0.7444, 0.3933, 0.4902], ["B", 0.0237, 0.3968, 0.5145], ["N", 0.2428, 0.6388, 0.5967], ["N", 0.1335, 0.1766, 0.7711], ["Si", 0.3139, 0.1498, 0.7747], ["Si", 0.0859, 0.9612, 0.8778], ["N", 0.664, 0.9585, 0.7431], ["N", 0.6759, 0.5197, 0.4727], ["N", 0.8544, 0.5188, 0.846], ["N", 0.0891, 0.1244, 0.8923], ["N", 0.0603, 0.3942, 0.9033], ["N", 0.4647, 0.5494, 0.5475], ["N", 0.2447, 0.3734, 0.5889], ["N", 0.5562, 0.3455, 0.9675], ["N", 0.2387, 0.1331, 0.5505], ["Si", 0.5509, 0.5426, 0.5954], ["B", 0.8139, 0.1063, 0.6004], ["Si", 0.4836, 0.617, 0.7828], ["B", 0.1394, 0.1395, 0.5153], ["N", 0.1408, 0.0701, 0.4724], ["B", 0.227, 0.8196, 0.5086], ["N", 0.888, 0.3343, 0.5984], ["N", 0.2622, 0.9508, 0.6058], ["N", 0.7853, 0.7311, 0.8827], ["B", 0.6153, 0.3576, 0.8009], ["N", 0.0565, 0.2584, 0.5379], ["N", 0.4547, 0.1344, 0.4701], ["N", 0.6486, 0.5231, 0.9092]]}, "structure_after_r2scan": {"lattice_angstrom": [[8.708, 4.354, 0.0], [-4.354, 8.708, 0.0], [0.0, 0.0, 29.795]], "sites_fractional": [["Si", 0.9935, 0.0058, 0.442], ["Si", 0.2979, 0.1022, 0.4387], ["Si", 0.2015, 0.4065, 0.4387], ["Si", 0.5149, 0.4962, 0.4381], ["Si", 0.4039, 0.7984, 0.4376], ["Si", 0.7055, 0.9012, 0.4414], ["Si", 0.5999, 0.1973, 0.437], ["Si", 0.9041, 0.3022, 0.4347], ["Si", 0.8162, 0.6011, 0.4422], ["Si", 0.1033, 0.7027, 0.4364], ["C", 0.2516, 0.2537, 0.4027], ["C", 0.3477, 0.9501, 0.402], ["C", 0.4591, 0.6486, 0.403], ["C", 0.5489, 0.3475, 0.401], ["C", 0.6546, 0.0478, 0.4021], ["C", 0.7547, 0.7493, 0.4052], ["C", 0.8555, 0.4553, 0.4007], ["C", 0.9493, 0.1488, 0.4014], ["C", 0.0482, 0.8561, 0.4031], ["C", 0.1554, 0.5533, 0.4007], ["Si", 0.1007, 0.2001, 0.3657], ["Si", 0.1987, 0.9011, 0.3658], ["Si", 0.3048, 0.6009, 0.3654], ["Si", 0.3997, 0.3005, 0.3652], ["Si", 0.5008, 0.0002, 0.366], ["Si", 0.6058, 0.7007, 0.3663], ["Si", 0.7025, 0.4014, 0.3655], ["Si", 0.8003, 0.0997, 0.3652], ["Si", 0.9009, 0.8015, 0.3665], ["Si", 0.0037, 0.5014, 0.3648], ["C", 0.15, 0.05, 0.3288], ["C", 0.45, 0.15, 0.3288], ["C", 0.35, 0.45, 0.3288], ["C", 0.65, 0.55, 0.3288], ["C", 0.55, 0.85, 0.3288], ["C", 0.85, 0.95, 0.3288], ["C", 0.75, 0.25, 0.3288], ["C", 0.05, 0.35, 0.3288], ["C", 0.95, 0.65, 0.3288], ["C", 0.25, 0.75, 0.3288], ["Si", 0.0, 0.0, 0.2923], ["Si", 0.3, 0.1, 0.2923], ["Si", 0.2, 0.4, 0.2923], ["Si", 0.5, 0.5, 0.2923], ["Si", 0.4, 0.8, 0.2923], ["Si", 0.7, 0.9, 0.2923], ["Si", 0.6, 0.2, 0.2923], ["Si", 0.9, 0.3, 0.2923], ["Si", 0.8, 0.6, 0.2923], ["Si", 0.1, 0.7, 0.2923], ["C", 0.25, 0.25, 0.2557], ["C", 0.35, 0.95, 0.2557], ["C", 0.45, 0.65, 0.2557], ["C", 0.55, 0.35, 0.2557], ["C", 0.65, 0.05, 0.2557], ["C", 0.75, 0.75, 0.2557], ["C", 0.85, 0.45, 0.2557], ["C", 0.95, 0.15, 0.2557], ["C", 0.05, 0.85, 0.2557], ["C", 0.15, 0.55, 0.2557], ["Si", 0.1, 0.2, 0.2192], ["Si", 0.2, 0.9, 0.2192], ["Si", 0.3, 0.6, 0.2192], ["Si", 0.4, 0.3, 0.2192], ["Si", 0.5, 1.0, 0.2192], ["Si", 0.6, 0.7, 0.2192], ["Si", 0.7, 0.4, 0.2192], ["Si", 0.8, 0.1, 0.2192], ["Si", 0.9, 0.8, 0.2192], ["Si", 1.0, 0.5, 0.2192], ["C", 0.15, 0.05, 0.1827], ["C", 0.45, 0.15, 0.1827], ["C", 0.35, 0.45, 0.1827], ["C", 0.65, 0.55, 0.1827], ["C", 0.55, 0.85, 0.1827], ["C", 0.85, 0.95, 0.1827], ["C", 0.75, 0.25, 0.1827], ["C", 0.05, 0.35, 0.1827], ["C", 0.95, 0.65, 0.1827], ["C", 0.25, 0.75, 0.1827], ["Si", 0.0, 0.0, 0.1461], ["Si", 0.3, 0.1, 0.1461], ["Si", 0.2, 0.4, 0.1461], ["Si", 0.5, 0.5, 0.1461], ["Si", 0.4, 0.8, 0.1461], ["Si", 0.7, 0.9, 0.1461], ["Si", 0.6, 0.2, 0.1461], ["Si", 0.9, 0.3, 0.1461], ["Si", 0.8, 0.6, 0.1461], ["Si", 0.1, 0.7, 0.1461], ["C", 0.25, 0.25, 0.1096], ["C", 0.35, 0.95, 0.1096], ["C", 0.45, 0.65, 0.1096], ["C", 0.55, 0.35, 0.1096], ["C", 0.65, 0.05, 0.1096], ["C", 0.75, 0.75, 0.1096], ["C", 0.85, 0.45, 0.1096], ["C", 0.95, 0.15, 0.1096], ["C", 0.05, 0.85, 0.1096], ["C", 0.15, 0.55, 0.1096], ["Si", 0.098, 0.1988, 0.0721], ["Si", 0.1989, 0.8993, 0.072], ["Si", 0.2984, 0.6021, 0.0733], ["Si", 0.3989, 0.2992, 0.0741], ["Si", 0.4997, 0.9983, 0.0737], ["Si", 0.5994, 0.7006, 0.0739], ["Si", 0.7004, 0.4019, 0.0741], ["Si", 0.8007, 0.0979, 0.0736], ["Si", 0.9002, 0.7974, 0.0725], ["Si", 0.9982, 0.4987, 0.0715], ["C", 0.1467, 0.0512, 0.0346], ["C", 0.4483, 0.149, 0.0375], ["C", 0.3464, 0.4485, 0.0375], ["C", 0.6496, 0.552, 0.0368], ["C", 0.5464, 0.8469, 0.0366], ["C", 0.849, 0.9471, 0.0376], ["C", 0.7478, 0.2523, 0.0389], ["C", 0.0441, 0.3449, 0.033], ["C", 0.9481, 0.646, 0.0341], ["C", 0.2493, 0.748, 0.0351], ["Si", 0.997, 0.9888, 0.9974], ["Si", 0.3001, 0.0966, 0.001], ["Si", 0.1978, 0.3997, 1.0], ["Si", 0.4958, 0.5042, 0.0047], ["Si", 0.3989, 0.7957, 0.999], ["Si", 0.6971, 0.8976, 0.0027], ["Si", 0.6019, 0.1966, 0.0048], ["Si", 0.8864, 0.2923, 0.9979], ["Si", 0.7959, 0.6031, 0.9975], ["Si", 0.0967, 0.7066, 0.9965], ["B", 0.7774, 0.8109, 0.9226], ["B", 0.1805, 0.2583, 0.5643], ["N", 0.2365, 0.8814, 0.8857], ["Si", 0.8993, 0.2749, 0.6575], ["N", 0.4392, 0.634, 0.7249], ["Si", 0.3786, 0.9647, 0.9128], ["B", 0.1461, 0.2804, 0.8041], ["B", 0.6812, 0.4291, 0.9432], ["N", 0.6708, 0.1574, 0.6096], ["B", 0.1232, 0.5227, 0.9218], ["B", 0.663, 0.9523, 0.8782], ["N", 0.6902, 0.264, 0.7732], ["B", 0.5349, 0.6506, 0.6863], ["B", 0.5738, 0.1044, 0.5831], ["N", 0.4975, 0.3775, 0.6165], ["N", 0.3397, 0.5284, 0.8047], ["N", 0.3897, 0.6885, 0.8787], ["N", 0.8472, 0.958, 0.4751], ["N", 0.899, 0.8542, 0.6945], ["Si", 0.7867, 0.561, 0.7905], ["N", 0.749, 0.3964, 0.663], ["N", 0.7457, 0.2643, 0.4644], ["Si", 0.0971, 0.5046, 0.6904], ["B", 0.8309, 0.9598, 0.5264], ["B", 0.3285, 0.6167, 0.6343], ["N", 0.046, 0.368, 0.4648], ["N", 0.2557, 0.5622, 0.6706], ["N", 0.7855, 0.8312, 0.5488], ["B", 0.2039, 0.5062, 0.7851], ["N", 0.413, 0.1389, 0.9005], ["Si", 0.1425, 0.1964, 0.7099], ["B", 0.804, 0.3168, 0.7462], ["N", 0.4798, 0.6412, 0.6398], ["Si", 0.9901, 0.9694, 0.6599], ["Si", 0.0255, 0.4986, 0.8549], ["N", 0.3449, 0.1807, 0.6389], ["N", 0.749, 0.7579, 0.9677], ["N", 0.0838, 0.5203, 0.5372], ["N", 0.8432, 0.4622, 0.7462], ["B", 0.0674, 0.2543, 0.899], ["N", 0.6566, 0.0572, 0.9744], ["B", 0.9626, 0.7458, 0.6658], ["N", 0.7293, 0.5725, 0.5811], ["N", 0.4387, 0.0548, 0.7993], ["N", 0.3747, 0.4303, 0.9011], ["N", 0.1312, 0.6209, 0.8846], ["B", 0.7596, 0.5893, 0.8789], ["B", 0.3025, 0.587, 0.7145], ["Si", 0.4722, 0.9848, 0.5022], ["N", 0.3599, 0.4536, 0.47], ["Si", 0.6205, 0.2912, 0.6464], ["N", 0.489, 0.0416, 0.5566], ["B", 0.7585, 0.7079, 0.5629], ["N", 0.5283, 0.3123, 0.8362], ["Si", 0.3992, 0.2871, 0.933], ["N", 0.3579, 0.9503, 0.9694], ["B", 0.321, 0.0071, 0.5613], ["N", 0.3256, 0.9118, 0.5217], ["N", 0.0473, 0.8492, 0.9686], ["Si", 0.6817, 0.1385, 0.7294], ["N", 0.5211, 0.9007, 0.8851], ["N", 0.5504, 0.8606, 0.4695], ["N", 0.1422, 0.05, 0.6761], ["Si", 0.1606, 0.7984, 0.5915], ["N", 0.5593, 0.1934, 0.6906], ["Si", 0.5756, 0.9344, 0.7922], ["N", 0.8401, 0.2076, 0.7144], ["N", 0.1493, 0.5463, 0.9683], ["N", 0.9558, 0.5997, 0.675], ["N", 0.1829, 0.5486, 0.7413], ["B", 0.1885, 0.5125, 0.5739], ["N", 0.2695, 0.254, 0.9704], ["N", 0.6832, 0.6718, 0.6986], ["N", 0.0334, 0.8193, 0.631], ["B", 0.8195, 0.4441, 0.5718], ["N", 0.9091, 0.134, 0.9674], ["Si", 0.7988, 0.5343, 0.6935], ["N", 0.9684, 0.6545, 0.4728], ["Si", 0.4384, 0.1645, 0.8444], ["N", 0.703, 0.9584, 0.8323], ["B", 0.7852, 0.0627, 0.9487], ["N", 0.8465, 0.0897, 0.5521], ["B", 0.3988, 0.5014, 0.512], ["B", 0.4144, 0.1878, 0.6837], ["B", 0.4742, 0.7897, 0.8554], ["B", 0.2426, 0.7292, 0.8822], ["N", 0.8121, 0.4386, 0.9674], ["B", 0.9063, 0.2442, 0.5532], ["B", 0.3608, 0.3133, 0.6134], ["N", 0.2869, 0.2573, 0.8251], ["Si", 0.8375, 0.8334, 0.8311], ["Si", 0.7625, 0.8125, 0.7281], ["N", 0.9043, 0.1019, 0.6361], ["N", 0.2518, 0.749, 0.4652], ["Si", 0.4692, 0.5797, 0.9144], ["N", 0.8446, 0.3936, 0.525], ["N", 0.9967, 0.8834, 0.8361], ["N", 0.616, 0.5118, 0.7951], ["N", 0.4501, 0.639, 0.969], ["B", 0.2446, 0.0556, 0.6387], ["N", 0.5011, 0.7775, 0.808], ["N", 0.3225, 0.2037, 0.7204], ["B", 0.0445, 0.6512, 0.5176], ["N", 0.802, 0.7376, 0.7817], ["Si", 0.3784, 0.4074, 0.8432], ["N", 0.1, 0.4223, 0.8095], ["N", 0.0601, 0.332, 0.6826], ["N", 0.108, 0.7811, 0.535], ["N", 0.7772, 0.96, 0.9129], ["B", 0.7409, 0.3941, 0.4888], ["B", 0.0199, 0.3949, 0.5135], ["N", 0.2411, 0.637, 0.5951], ["N", 0.1294, 0.1763, 0.7701], ["Si", 0.3092, 0.1523, 0.7738], ["Si", 0.0844, 0.9634, 0.8732], ["N", 0.6579, 0.9583, 0.7412], ["N", 0.6728, 0.5192, 0.4703], ["N", 0.8517, 0.5202, 0.8447], ["N", 0.0836, 0.1287, 0.8857], ["N", 0.0576, 0.3945, 0.9025], ["N", 0.4641, 0.5519, 0.5456], ["N", 0.2421, 0.3711, 0.5871], ["N", 0.5549, 0.3461, 0.9663], ["N", 0.2373, 0.132, 0.5487], ["Si", 0.5486, 0.5421, 0.5943], ["B", 0.81, 0.1044, 0.5993], ["Si", 0.4798, 0.6169, 0.7818], ["B", 0.1383, 0.1377, 0.5139], ["N", 0.1401, 0.071, 0.4705], ["B", 0.2259, 0.8176, 0.5074], ["N", 0.8835, 0.3331, 0.5965], ["N", 0.2591, 0.9495, 0.6042], ["N", 0.782, 0.7328, 0.8809], ["B", 0.6127, 0.3577, 0.8002], ["N", 0.0538, 0.2566, 0.5364], ["N", 0.4547, 0.1332, 0.468], ["N", 0.647, 0.5236, 0.9078]]}, "definitions": "The barrier for holes is the channel's valence edge less the insulator's, and that for electrons is the insulator's conduction edge less the channel's. By our own rule, the glass's valence edge passes over one filled level for every 20 anions, which in oxides usually puts it 0.2 to 0.7 eV under the highest, and with nitrogen can put it further. Its conduction edge passes over up to as many empty levels that are spread over fewer than ten atoms.", "run_times": ["r²SCAN and HSE06 on the channel's crystal in our DFT code (8 atoms): 9 s on 16 vCPUs (AMD EPYC).", "melt, quench and vibrations of the glass with PET-MAD, 6 runs (143 atoms): 1,501 to 4,120 s each on 4 vCPUs (AMD EPYC, Intel Xeon).", "r²SCAN relaxation of the glass in our DFT code, 4 runs (143 atoms): 183 to 341 s each on 16 vCPUs (Intel Xeon).", "levels of the glass in our DFT code, once with HSE06 and twice with dielectric-dependent PBE0, 4 runs (143 atoms): 163 to 369 s each on 16 vCPUs (AMD EPYC, Intel Xeon).", "r²SCAN relaxation of the glass in our DFT code, with no result, 2 runs: 175 to 1,071 s each on 16 vCPUs (AMD EPYC, Intel Xeon).", "melt and quench of the insulator on the channel with PET-MAD, 10 runs (267 atoms): 775 to 1,856 s each on 16 vCPUs (AMD EPYC, Intel Xeon).", "r²SCAN relaxation of the stack in our DFT code, 10 runs (267 atoms): 91 to 273 s each on 16 vCPUs (AMD EPYC, Intel Xeon)."]}